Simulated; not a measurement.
{"formula": "Ag2MgGeO4", "space_group": "I-4", "property": "point defect", "of": {"defect": "Sr on Ag's site", "site": ["Ag", "2c", 0, 0.5, 0.25]}, "method": {"name": "HSE06 supercell at one k-point, with the atoms held where r²SCAN left them after a search in PBEsol, and corrected for its size", "program": "VASP 6.6.1, with our DFT code for the band gap and the permittivities, and pydefect 0.10.1 for the correction", "known_error": "Twenty donors' levels were 0.13 eV from measured ones on average, but the eight deeper than 0.1 eV were 0.3 off and the worst 1.2."}, "notes": ["Charges from +1 to −1 were calculated, in a supercell of 64 atoms whose images lie 10.1 Å apart. There, at one mean-value k-point, away from Γ, VASP relaxed nine defect structures with PBEsol, and then, with r²SCAN, the best at each charge that the defect held. A relaxation stops, often at its first step in the second functional, once it is predicted to gain under 4 meV more in the first or 8 meV in the second, and that gain is counted. One that runs out of steps may have up to 50 meV left. The size correction (after Kumagai and Oba) uses a static permittivity of 8.4 to 12.4 by axis. Of two sites it is on the one that is lowest at a charge of +1, by 0.13 eV in PBEsol. Its other charges were started only there, and on another site its levels may differ.", "Only the nearest neighbours are listed, so longer bonds may be left out.", "A shallow level's depth isn't the hybrid's own, since the model takes its mass and permittivity from the study in r²SCAN.", "The remaining notes are on the crystal's structure and ground state.", "r²SCAN puts Cu's and Ag's filled d levels too high, so such a compound's gap is typically 0.8 to 1.5 eV too narrow, and can close."], "caution": "Some of these results are doubtful; see the notes after them.", "values": {"host_band_gap_eV": 1.98, "stable_charges": [1, 0], "further_charges_may_be_stable": true, "transition_levels": [{"charges": "+1/0", "above_valence_band_eV": 1.93, "below_conduction_band_eV": 0.05, "kind": "shallow donor"}]}, "structure": {"cell": {"a": 5.054, "c": 8.599}, "sites": [["Ag", "2a", 0, 0, 0], ["Ag", "2c", 0, 0.5, 0.25], ["Mg", "2b", 0, 0, 0.5], ["Ge", "2d", 0, 0.5, 0.75], ["O", "8g", 0.1624, 0.2665, 0.6324]], "relaxed_in": "r²SCAN", "starting_structure": "a calculated one from the Alexandria database"}, "ground_state": {"method": "r²SCAN", "program": "our DFT code", "energy_above_hull_meV_per_atom": 42, "magnetic_order": "none"}, "notes_on_the_results": {"notes": ["VASP then ran HSE06 on two of the defect's structures and on the perfect cell, with the atoms held. Those are the states that were stable in r²SCAN or might become so, and the hybrid hasn't tested any other charge. The valence-band top is the perfect cell's highest level, moved by r²SCAN's step from its k-point to the true top, and the gap of 2.0 eV is HSE06's by our DFT code.", "As the Fermi level rises through the gap, the defect's charge goes from +1 to 0. (+1/0) is shallow: no deeper state of its electron was found, and a hydrogen-like model with a calculated band mass of 0.31 free-electron masses binds it by roughly 0.047 eV. No negative state was found to be stable in the gap.", "Counting from the valence-band top, the study from r²SCAN's energies, in the same gap, has (+1/0) shallow, about 0.047 eV from the conduction-band bottom by a hydrogen-like model.", "At a charge of +1, it has 4 O at 2.43 Å, where Ag had 4 O at 2.40 Å.", "In HSE06 some of the charge is in a band at a charge of 0, so that state is left out.", "At a charge of −1 the extra electrons spread widely from each of the search's usual starting structures that settled in PBEsol, whose conduction band lies too low. So three distorted starting structures were relaxed again at a k-point where that band lies 0.96 eV higher. None gave a settled structure with those electrons localised in the gap. A DX centre isn't ruled out.", "These further numbers aren't settled. A state at a charge of 0 isn't counted, since some of the charge is in a band. If it is counted, then by HSE06's own states, at +1 and 0, (+1/0) lies 0.47 eV inside the conduction band. The energy of so spread an electron depends on the cell. At its one k-point, the perfect crystal's lowest empty level lies 0.72 eV above the conduction-band bottom, and the electron gains up to 0.15 eV by exchange with itself."]}, "run_times": {"this_property": ["Our DFT code, r²SCAN single point (8 atoms, 75 k-points): 3 s on 4 vCPUs (AMD EPYC 9R05).", "Our DFT code, HSE06 single point with band energies (8 atoms, 128 k-points, bands at 1 k-point): 35 s on 16 vCPUs (Intel Xeon).", "Our DFT code, r²SCAN single point with band energies (8 atoms, 6×6×6 k-mesh, bands at 4 k-points): 6 s on 4 vCPUs (Intel Xeon 6975P-C).", "Our DFT code, r²SCAN DFPT Γ-point phonons, permittivity and Born charges with their ground state (8 atoms, 6×6×6 k-mesh, further k-points of its own for the field's response): 1.9 min on 4 vCPUs (AMD EPYC 9R45).", "pydefect, finite-size charge corrections, 9 runs: 2 to 3 s each on 4 vCPUs (AMD EPYC), summing to 23 s.", "Its runs, timed or not, include those on the perfect crystal, and the semilocal search for the defect's structures."]}}